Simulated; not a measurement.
{"formula": "ZnV3O7", "space_group": "P-1", "property": "electronic permittivity and Born charges", "method": {"name": "HSE06 perturbation theory, with the ions held, on the structure from r²SCAN+U (U = 1 eV on V), in its magnetic order", "program": "dft", "known_error": "In our tests of HSE06 on 15 magnetic insulators, beside four in which it gave no value or didn't finish, the electronic permittivity was typically 6% from the measured one, and no crystal's mean error was much over 10%, except in two compounds of Eu, whose values were 20 and 51% too high."}, "notes": ["The indices and the reflectance, at normal incidence, hold well below the gap and above the vibrations, and the polarisability is by Clausius and Mossotti's relation. A single permittivity is a mean over directions, and the single index and the reflectance follow from the mean electronic permittivity. The principal indices are listed lowest first, and the birefringence is their spread.", "Tensors have x along a and y in the plane of a and b, and a Born tensor is that of the atom at its site's listed position, with a row for each direction of the field. An element's sites are numbered in the structure's order.", "The structure's stability wasn't tested in HSE06.", "The remaining notes are on the crystal's structure and ground state.", "r²SCAN+U can choose the wrong magnetic order, or give one to a crystal that really has none.", "A U can give moments to a compound with one d electron that really has none, as it does the metal SrVO₃, and VO₂, whose ions really pair."], "caution": "Some of these results are doubtful; see the notes after them.", "values": {"electronic_permittivity": 4.97, "refractive_index": 2.23, "principal_refractive_indices": [1.796, 2.392, 2.443], "birefringence": 0.647, "reflectance_below_the_gap": 0.145, "electronic_polarisability_Å3_per_formula_unit": 16.9, "electronic_permittivity_tensor": [[4.36, -0.99, -0.86], [-0.99, 5.05, -0.5], [-0.86, -0.5, 5.5]], "born_charges_e": [{"site": "Zn", "mean": 2.41, "tensor": [[2.52, 0.13, 0.37], [0.39, 2.43, 0], [0.1, 0.35, 2.27]]}, {"site": "V1", "mean": 4.85, "tensor": [[3.26, -1.92, -0.92], [-1.29, 6.49, -0.64], [-1.61, -0.75, 4.81]]}, {"site": "V2", "mean": 4.79, "tensor": [[5.13, -1.17, -1.83], [-2.01, 4.33, -0.67], [-1.91, -0.67, 4.91]]}, {"site": "V3", "mean": 5.08, "tensor": [[3.65, -1.7, -1.36], [-1.67, 4.35, -0.98], [-0.41, -1.06, 7.25]]}, {"site": "O1", "mean": -2.4, "tensor": [[-2.83, 1.01, 0.35], [1.22, -1.75, -0.2], [0.51, -0.43, -2.62]]}, {"site": "O2", "mean": -2.5, "tensor": [[-2.3, 0.81, 0.14], [0.57, -3.48, 0.99], [0.39, 1.11, -1.74]]}, {"site": "O3", "mean": -2.41, "tensor": [[-1.91, 0.79, 0.64], [0.88, -2.72, 0.48], [0.82, 0.29, -2.61]]}, {"site": "O4", "mean": -2.33, "tensor": [[-2.16, 0.14, 0.25], [0.21, -2.33, 0.01], [0.2, 0.22, -2.51]]}, {"site": "O5", "mean": -2.42, "tensor": [[-1.26, 0.01, 0.76], [-0.1, -2.55, 0.26], [0.46, 0.32, -3.45]]}, {"site": "O6", "mean": -2.52, "tensor": [[-2.15, 0.97, 0.77], [0.99, -2.51, 0.56], [0.53, 0.41, -2.9]]}, {"site": "O7", "mean": -2.54, "tensor": [[-1.95, 0.93, 0.84], [0.81, -2.26, 0.2], [0.93, 0.2, -3.43]]}]}, "structure": {"cell": {"a": 6.516, "b": 6.592, "c": 6.627, "alpha": 71.08, "beta": 71.4, "gamma": 72.09}, "sites": [["Zn", "2i", 0.1457, 0.127, 0.1158], ["V", "2i", 0.1234, 0.2755, 0.5758], ["V", "2i", 0.2791, 0.5852, 0.1289], ["V", "2i", 0.4236, 0.8543, 0.7079], ["O", "2i", 0.011, 0.3271, 0.8739], ["O", "2i", 0.117, 0.9879, 0.6752], ["O", "2i", 0.1685, 0.5805, 0.4439], ["O", "2i", 0.2568, 0.2632, 0.2614], ["O", "2i", 0.3343, 0.877, 0.0004], ["O", "2i", 0.4151, 0.5501, 0.8365], ["O", "2i", 0.4458, 0.1655, 0.5775]], "relaxed_in": "r²SCAN+U (U = 1 eV on V)", "starting_structure": "a guess, made by putting other elements into another crystal's structure, and relaxing or resizing it with learned potentials"}, "ground_state": {"method": "r²SCAN+U", "program": "dft", "energy_above_hull_meV_per_atom": 89, "magnetic_order": "ferrimagnetic"}, "notes_on_the_results": {"notes": ["Where the gap without exact exchange is narrow or closed, as it is here, HSE06's electronic permittivity can be far off.", "The remaining notes are on the crystal's structure and ground state.", "The crystal's relaxation began in space group R-3 with 22 atoms in the primitive cell, and didn't keep that symmetry."]}, "run_times": {"this_property": ["HSE06 single point (22 atoms, 36 k-points, spin-polarised): 7.1 min on 16 vCPUs (Intel Xeon).", "HSE06 DFPT permittivity and Born charges with their ground state (22 atoms, 36 k-points, further k-points of its own for the field's response, spin-polarised): 14 min on 32 vCPUs (Intel Xeon).", "Together these used 9.2 vCPU-hours."]}}